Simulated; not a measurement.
{"formula": "AgPbInF6", "space_group": "P4_2nm", "property": "spin–orbit splittings at the band edges", "method": {"name": "r²SCAN with spin–orbit coupling", "program": "dft", "known_error": "In our tests on 11 semiconductors with no atom heavier than tellurium, r²SCAN's split-off energies were typically 5% under the measured ones (in Carrier and Wei, arXiv:cond-mat/0403409), while its gaps are usually too narrow, and its spin splittings have had only one test against measurement (Sakano et al., arXiv:1205.3005)."}, "notes": ["The bands, and so the gap, were made self-consistent with spin–orbit coupling, with no atom moved.", "Coordinates of k are in the reciprocal axes of the conventional cell.", "The remaining notes are on the crystal's structure and ground state.", "r²SCAN puts Cu's and Ag's filled d levels too high, so such a compound's gap is typically 1 to 2 eV too narrow, and can close.", "With spin–orbit coupling a gap in r²SCAN is usually too narrow, so it needn't be nearer the real one than the gap without."], "structure": {"cell": {"a": 5.33, "c": 10.932}, "sites": [["Ag", "2a", 0, 0, 0], ["Pb", "2a", 0, 0, 0.3293], ["In", "2a", 0, 0, 0.6649], ["F", "4c", 0.1841, 0.1841, 0.5225], ["F", "4c", 0.1823, 0.1823, 0.8085], ["F", "4c", 0.2227, 0.2227, 0.1697]], "relaxed_in": "r²SCAN", "starting_structure": "a calculated one from the Alexandria database"}, "values": {"r²SCAN_gap_without_the_coupling_eV": 3.41, "r²SCAN_gap_with_the_coupling_eV": 3.18, "valence_top_at": "near k = (0.25, 0.25, 0.5)", "conduction_bottom_at": "near k = (0.02, 0, 0)", "valence_spin_splitting_meV": 11, "conduction_spin_splitting_meV": 9, "conduction_spin_splitting_coefficient_α_eV_Å": 0.19}, "ground_state": {"method": "r²SCAN", "program": "dft", "energy_above_hull_meV_per_atom": 48, "magnetic_order": "none"}, "notes_on_the_results": {"notes": ["Without the coupling, neither edge is a threefold level that lies clear of the other bands, so no split-off energy is given.", "Spins at the valence edge: the band's two branches lie 11 meV apart. The edge is a valley away from the k-points at which time reversal makes them meet, so it has no linear coefficient.", "Spins at the conduction edge: the band's two branches lie 9.3 meV apart. The edge lies 0.025 Å⁻¹ from Γ, where time reversal makes them meet, and 2.5 meV lower than the band there. Near Γ they part by 2αk, with a linear coefficient α of 0.19 eV Å across [0 0 1] and next to nothing along it. The spins circle round the point at right angles to k, in Rashba's pattern. Their component along any one axis makes up at most 50% of their squared length, with each direction of k weighted by its splitting squared. Rashba's pattern makes up 100% of the spins' squared length, with the same weights."]}, "run_times": {"this_property": ["r²SCAN+SOC single point with band energies (18 atoms, 36 k-points, with a search for the band edges over many further k-points): 55 s on 16 vCPUs (AMD EPYC)."]}}